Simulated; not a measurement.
{"formula": "Sm3Sb5O12", "space_group": "I-43m", "property": "piezoelectric response", "method": {"name": "r²SCAN, from the Berry phases and stresses of strained cells, the Born charges and the vibrations at Γ, at 0 K", "program": "our DFT code", "known_error": "In our tests of r²SCAN on three crystals like wurtzite, d₃₃ was 2 to 20% from the measured one, and a soft crystal's coefficients, or those whose electrons' and atoms' parts largely cancel, can be much further off; none of those tests used our PAW files with 4f in the core."}, "notes": ["The coefficients are the independent ones of one domain, in Voigt's notation, with x along a and y in the plane of a and b. e is for a held strain, and d for a free crystal. Both change sign in the inverted crystal.", "The values leave out spin–orbit coupling.", "The remaining notes are on the crystal's structure and ground state.", "Sm is calculated as trivalent, with its 4f electrons held in the core, so their moment and levels are left out. Its PAW file is pslibrary's, regenerated with an added f projector that was set by agreement with VASP.", "Sm's empty 4f level may really lie below the conduction band, and narrow the gap.", "The gap in r²SCAN is usually too narrow, unless a real 4f level lies inside it.", "The ground state's values with spin–orbit coupling are our DFT code's without it, plus the changes that VASP finds in r²SCAN, since our DFT code can't add it with our PAW files that hold 4f electrons in the core."], "structure": {"cell": {"a": 10.941}, "sites": [["Sm", "12d", 0.25, 0.5, 0], ["Sb", "8c", 0.2447, 0.2447, 0.2447], ["Sb", "12e", 0.2811, 0, 0], ["O", "24g", 0.0986, 0.0986, 0.3931], ["O", "24g", 0.1388, 0.1388, 0.6636]], "relaxed_in": "r²SCAN", "starting_structure": "a calculated one from the Materials Project"}, "values": {"largest_longitudinal_e_C_per_m2": 0.32, "largest_longitudinal_d_pC_per_N": 3.9, "largest_shear_d_pC_per_N": 6.7, "size_of_hydrostatic_d_pC_per_N": 0.0, "largest_longitudinal_g_mV_m_per_N": 23.0, "largest_thickness_coupling_k2_percent": 0.5, "largest_shear_thickness_coupling_k2_percent": 1.1, "largest_clamped_film_e31f_C_per_m2": 0.31, "largest_harvesting_figure_GPa": 0.58, "e_C_per_m2": {"e14": 0.27}, "d_pC_per_N": {"d14": 6.7}, "elastic_constants_GPa": {"C11": 136, "C12": 33.3, "C44": 40.6}}, "ground_state": {"method": "r²SCAN", "program": "our DFT code", "energy_above_hull_meV_per_atom": 0, "magnetic_order_without_4f_moments": "none"}, "notes_on_the_results": {"notes": ["The longitudinal e is largest in size along [111], at +0.32 C/m². Of that, −0.06 comes from the electrons with the atoms held, and +0.38 from the atoms' shifts, to which the vibration at 244 cm⁻¹ (59% O, 25% Sm and 16% Sb, by kinetic energy) gives +0.44.", "A plate's most nearly longitudinal thickness vibration has a coupling k² of up to 0.5%, with the plate's normal along [111]. Along it, the static permittivity with the cell held is 18.9, and the stiffness against stretching is 122 GPa. A shear thickness vibration's k² is up to 1.1%, with the normal along [110]. Its motion is along (x, y, z) = (0.00, 0.00, 1.00), with an e of 0.27 C/m² in size and a stiffness at zero field of 40.6 GPa. The static permittivity along that normal is 18.9.", "In a film that its substrate holds in the plane, the transverse coefficient e₃₁,f, which is the charge on its faces for a stretch in the plane, is up to 0.31 C/m² in size, with the film's normal along (x, y, z) = (0.39, 0.39, 0.84). With that normal, e₃₁,f is −0.31 C/m² for a stretch along (x, y, z) = (0.71, −0.71, 0.00), against −0.05 for one across that. Of the −0.31, +0.06 comes from the electrons with the atoms held, and −0.37 from the atoms' shifts, to which the vibration at 244 cm⁻¹ (59% O, 25% Sm and 16% Sb, by kinetic energy) gives −0.43. The harvesting figure e₃₁,f²/ε is up to 0.58 GPa, with the normal along (x, y, z) = (0.39, 0.39, 0.84), where the film's relative permittivity is 19.0.", "In size, the largest longitudinal d is 3.9 pC/N, along [111]. The largest voltage coefficient g of a plate with electrodes on its faces, which is d over the free crystal's permittivity, both along its normal, is 23.0 mV m/N, along [111]. The largest shear coefficient of any cut is 6.7 pC/N in size, with the field along [001], and the shear in the plane normal to the field. The crystal isn't polar, so an equal pressure on all sides gives no polarisation."]}, "run_times": {"this_property": ["Our DFT code, r²SCAN DFPT Γ-point phonons, permittivity and Born charges with their ground state (40 atoms, 3×3×3 k-mesh, 4×4×4 k-mesh for the field's response in a reduced basis): 26 min on 16 vCPUs (Intel Xeon).", "Our DFT code, r²SCAN single point with Berry-phase polarisation, 3 runs (40 atoms, 3×3×3 k-mesh): 79 s to 2.7 min each on 4 vCPUs (Intel Xeon), summing to 6.4 min.", "Together these used 7.5 vCPU-hours."]}}